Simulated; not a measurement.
{"formula": "DyNi2Ge2", "space_group": "I4/mmm", "property": "orbital make-up of the electronic states", "method": {"name": "r²SCAN, with Löwdin's projections of the states", "program": "our DFT code", "known_error": "In our tests on 61 crystals, our DFT code and VASP agreed within 0.05 eV on a centre and 1 point on a share nine times in ten, but another choice of orbitals often changes a share by 10 to 60% of itself, and typically moves a centre by 0.1 eV, or by 0.3 for an early metal's d and 0.7 for a metal's p."}, "notes": ["Our DFT code projects the states on free atoms' orbitals, made orthogonal by Löwdin's method, and our own script averages over energy, so counts and shares are approximate.", "A shell's centre is the mean energy of the middle 80% of its filled states, over all its element's atoms, and its marks are the means around their 10% and 90% points. Its count includes its share of the bonds, so a formally empty shell has one too.", "Energies are from the Fermi level, and states are counted down to −12 eV, or −17 for Dy 5d, Ge 4s and Ge 4p. A shell may have gaps between its marks, so its centre is a mean and needn't be a level. Weight in a distant band can pull a mark far out, and the centre too.", "Densities of states are of both spins, and are converged to about 5%, except beside narrow peaks and in dips. Those at the Fermi level are averaged over about 0.1 eV, so beside a steep edge they take in its tail.", "The rest of the states lies in shells that aren't named, such as most elements' outer s, or in no orbital, as between the atoms. Most metals' empty p shells aren't projected on, so their neighbours' counts and shares take in part of that weight.", "The d shell of Dy is wide enough to take in part of the neighbours' states, so its weight in the filled states and at the Fermi level can be too high.", "The remaining notes are on the crystal's structure and ground state.", "Dy is calculated as trivalent, with its 4f electrons held in the core, so their moment and levels are left out. Its PAW file is pslibrary's, regenerated with an added f projector that was set by agreement with VASP."], "values": {"filled_shells": {"Dy 5d": {"electrons_per_atom": 2.2, "centre_eV": -2.84, "lower_mark_eV": -8.6, "upper_mark_eV": -0.3}, "Ni 3d": {"electrons_per_atom": 8.9, "centre_eV": -2.09, "lower_mark_eV": -3.6, "upper_mark_eV": -0.7}, "Ge 4s": {"electrons_per_atom": 1.4, "centre_eV": -9.43, "lower_mark_eV": -11.1, "upper_mark_eV": -5.1}, "Ge 4p": {"electrons_per_atom": 3.1, "centre_eV": -3.64, "lower_mark_eV": -6.5, "upper_mark_eV": -1.1}}, "states_at_the_fermi_level_per_eV_per_atom": 0.61, "mean_states_per_eV_per_atom_in_ranges_from_the_fermi_level": {"−1.5 to 0 eV": 0.76, "−0.3 to 0 eV": 0.76, "0 to 0.3 eV": 0.5, "0 to 1.5 eV": 0.33}, "shares_at_the_fermi_level_percent": {"Ni 3d": 51, "Dy 5d": 22, "Ge 4p": 20, "Ge 4s": 3, "the rest": 5}, "states_at_the_fermi_level_per_eV_per_atom_of_its_element": {"Dy 5d": 0.67, "Ni 3d": 0.77, "Ge 4s": 0.038, "Ge 4p": 0.31}}, "structure": {"cell": {"a": 4.035, "c": 9.709}, "sites": [["Dy", "2a", 0, 0, 0], ["Ni", "4d", 0, 0.5, 0.25], ["Ge", "4e", 0, 0, 0.3707]], "relaxed_in": "r²SCAN", "starting_structure": "a calculated one from the Materials Project"}, "ground_state": {"method": "r²SCAN", "program": "our DFT code", "energy_above_hull_meV_per_atom": 0, "magnetic_order_without_4f_moments": "none"}, "repeats": [{"of": "the analysis of the shells", "report": ["Our own script projected VASP's r²SCAN states of our DFT code's structure on free atoms' orbitals, made orthogonal by Löwdin's method, so counts and shares are approximate.", "Filled states per atom, of the shells that this analysis covers, with their centre, and in brackets their mean energies around the 10% and the 90% mark: Dy 5d, 2.3 electrons at −2.97 eV (−8.90 to −0.32); Ni 3d, 8.9 electrons at −2.09 eV (−3.59 to −0.74); Ge 4s, 1.3 electrons at −9.44 eV (−11.13 to −5.09); Ge 4p, 3.1 electrons at −3.67 eV (−6.52 to −1.12).", "Energies are from the Fermi level, and states are counted down to −12 eV, or −17 for Dy 5d, Ge 4s and Ge 4p. A shell may have gaps between its marks, and a little weight in a distant band can pull either one far out. The d shell of Dy is wide enough to take in part of its neighbours' states, so its count can be too high."]}, {"of": "the analysis of the Fermi level", "report": ["Our own script projected VASP's r²SCAN states of our DFT code's structure on free atoms' orbitals, made orthogonal by Löwdin's method, so counts and shares are approximate.", "States at the Fermi level, per eV and per atom of each element: Dy 5d 0.676, Ni 3d 0.781, Ge 4s 0.039 and Ge 4p 0.311. So the states there are 22% Dy 5d, 51% Ni 3d, 2% Ge 4s, 20% Ge 4p and 5% in other orbitals. The d shell of Dy is wide enough to take in part of its neighbours' states, so its share can be too high.", "All the states, of both spins, per eV and atom: 0.617 at the Fermi level. Below it they average 0.762 over 0.3 eV and 0.758 over 1.5 eV, and above it 0.497 and 0.330.", "Within 1.5 eV of the Fermi level, and averaged over about 0.1 eV, that density is highest (1.48) at the lower end of that range. It is lowest (0.15) at the upper end of that range."]}], "notes_on_the_results": {"notes": ["Within 1.5 eV of the Fermi level the density of states, per eV and atom and averaged over about 0.1 eV, is highest (1.45) at the lower end of that range. Within 1.5 eV of the Fermi level it is lowest (0.15) at the upper end of that range."]}, "run_times": {"this_property": ["Our DFT code, r²SCAN single point with density of states (5 atoms, 10×10×10 k-mesh, 18×18×18 k-mesh for the density of states): 38 s on 4 vCPUs (AMD EPYC)."]}}